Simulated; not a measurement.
{"formula": "Zr2TiO6", "space_group": "P4_2/mnm", "property": "band gap under pressure", "method": {"name": "r²SCAN, from cells of slightly less and more volume with the shape and atoms relaxed, at 0 K", "program": "dft", "known_error": "In our tests of r²SCAN on nine mostly stiff crystals without moments, the gap's dE/d ln V was on average 1.0 eV from the measured one and its dE/dP 7 meV per GPa, though a soft crystal's error per GPa can be many times that."}, "notes": ["The remaining notes are on the crystal's structure and ground state.", "The gap in r²SCAN is typically 20 to 30% too narrow, by our tests."], "structure": {"cell": {"a": 4.776, "c": 9.473}, "sites": [["Zr", "4e", 0, 0, 0.3327], ["Ti", "2a", 0, 0, 0], ["O", "4f", 0.2951, 0.2951, 0], ["O", "8j", 0.3099, 0.3099, 0.3425]], "relaxed_in": "r²SCAN", "starting_structure": "a calculated one from the Alexandria database"}, "values": {"gap_slope_with_pressure_meV_per_GPa": 18.0, "gap_slope_with_log_volume_eV": -3.88, "least_direct_gap_slope_with_log_volume_eV": -3.35, "hydrostatic_bulk_modulus_GPa": 216}, "ground_state": {"method": "r²SCAN", "program": "dft", "energy_above_hull_meV_per_atom": 66, "band_gap_eV": 2.99, "magnetic_order": "none"}, "notes_on_the_results": {"notes": ["With 2% less and more volume (steps of 0.02 in ln V), and the shape and atoms relaxed, the pressure changes by +4.52 and −4.11 GPa, which is a bulk modulus of 216 GPa. Each 1% of volume changes a by 0.40% and c by 0.19%.", "The r²SCAN gap changes by +79 meV when squeezed and by −76 meV when stretched, so dE/d ln V is −3.88 eV and dE/dP is 18.0 meV per GPa.", "The least direct gap changes by +67 meV when squeezed and by −67 meV when stretched, so its dE/d ln V is −3.35 eV and its dE/dP is 15.5 meV per GPa."]}, "run_times": {"this_property": ["r²SCAN relaxation in a fixed cell, 5 runs (18 atoms, 192 k-points): from 11 s (4 steps) to 16 s (5 steps) on 16 vCPUs (AMD EPYC), summing to 66 s.", "r²SCAN single point with band energies, 3 runs (18 atoms, 75 k-points, bands at 31 k-points): 12 to 13 s each on 4 vCPUs (AMD EPYC), summing to 37 s.", "Together these used 20 vCPU-minutes."]}}